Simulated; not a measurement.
{"formula": "Na2Zn(CO3)2", "space_group": "R-3", "property": "refractive index and optical absorption", "method": {"name": "r²SCAN by independent particles, moved to HSE06's gap, without excitons, local fields, phonons or spin–orbit coupling", "program": "dft", "known_error": "In our tests on 54 crystals with direct gaps over 1.2 eV, it missed the refractive index measured below the gap by 3% on average, while Abbe numbers were about a quarter too high, and absorption near the edge was often only half the measured."}, "notes": ["Local fields, which are strong in a molecule or a molecular ion, would lower the index most along its bonds, and can halve the birefringence, though they hardly changed a carbonate's.", "Coordinates of k are in the reciprocal axes of the conventional cell.", "The remaining notes are on the crystal's structure and ground state.", "The gap in r²SCAN is typically 20 to 30% too narrow, by our tests."], "values": {"refractive_index_at_long_wavelengths": 1.62, "electronic_permittivity": 2.64, "refractive_index_at_589_nm": 1.64, "refractive_index_at_589_nm_by_polarisation": {"across c": 1.7, "along c": 1.51}, "birefringence_at_long_wavelengths": 0.175, "birefringence_at_589_nm": 0.184, "abbe_number": 60, "onset_of_direct_absorption_at_1_per_μm_eV": 6.44, "onset_above_band_gap_eV": 0.69, "onset_of_direct_absorption_at_10_per_μm_eV": 7.13, "direct_absorption_at_589_nm_per_μm": 0, "efficiency_of_an_ideal_solar_cell_0.5_μm_thick_by_direct_absorption_percent": 0.0}, "structure": {"cell": {"a": 4.918, "c": 16.318}, "sites": [["Na", "6c", 0, 0, 0.1938], ["Zn", "3a", 0, 0, 0], ["C", "6c", 0, 0, 0.4094], ["O", "18f", 0.0462, 0.441, 0.2554]], "relaxed_in": "r²SCAN", "starting_structure": "a calculated one, made by putting other elements into a structure from the Materials Project or the Crystallography Open Database and relaxing it with the learned potential PET-OMat"}, "ground_state": {"method": "r²SCAN", "program": "dft", "energy_above_hull_meV_per_atom": 2, "magnetic_order": "none"}, "notes_on_the_results": {"notes": ["Every transition is moved up by 1.34 eV, which makes the least direct gap 6.37 eV, as in HSE06. The band gap in HSE06 is 5.74 eV, and without phonons nothing is absorbed between the two.", "The transition across r²SCAN's least direct gap, at a point near k = (0.01, 0.08, 0.12), is weak: its Kane energy 2|p|²/m is 0.09 eV, as a mean over polarisations (0.09 across c and 0.07 along c). The first transition at that point whose mean Kane energy is 1 eV or more lies 0.79 eV higher.", "The polarisations' onsets lie close together: their spread, from where one reaches 1 per μm to where all do, is 0.01 eV.", "Up to 13 eV, the mean ε₂, smoothed by 0.1 eV, has a peak of 3.6 at 9.3 eV.", "The onsets share the error of HSE06's gap. In our tests on crystals other than halides to which it gave 4 to 6 eV, HSE06 missed 14 measured band gaps by 0.4 eV on average, nearly always too narrow, and 28 edges of absorption by as much, either way."]}, "run_times": {"this_property": ["HSE06 single point with band energies (11 atoms, 4×4×4 k-mesh, bands at 1 k-point): 8 s on 16 vCPUs (AMD EPYC).", "r²SCAN single point with independent-particle optics (11 atoms, 196 k-points, 65 bands, k·p interpolation between the k-points): 40 s on 4 vCPUs (Intel Xeon).", "r²SCAN single point with independent-particle optics (11 atoms, 196 k-points, 1 k-point for the optics, 19 empty bands): 17 s on 4 vCPUs (Intel Xeon).", "Together these used 5.9 vCPU-minutes."]}}